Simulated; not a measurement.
{"formula": "CuAlS2", "space_group": "I-42d", "property": "the gap in a hybrid whose share of exact exchange follows the crystal's screening", "method": {"name": "a dielectric-dependent hybrid, starting from the crystal as relaxed in r²SCAN", "program": "dft", "run_in": "DD-r²SCANH with spin–orbit coupling", "in_general": "DD-r²SCANH is r²SCAN with a share 1/ε∞ of exact exchange at every range. Elements beyond Ni bring spin–orbit coupling, except beside some lanthanides. Zero-point motion, narrowing wide gaps by up to 1 eV, is omitted. Allowing for both, over 39 solids (Riemelmoser et al., 2026, Nat. Commun. 17, 8323) its mean error was 0.1 eV for gaps under 4.5 eV and 0.4 above. HSE06 rivals it only below 2 eV. The DFT code gives the permittivity and the levels, and our own scripts find the band edges among them.", "caveats": ["This hybrid has no fitted number, but its authors chose r²SCAN as its base by agreement with measured band gaps, and this crystal may have been among those compared."]}, "notes": ["The DFT code calculated the crystal as relaxed in r²SCAN, with no atom moved, in the dielectric-dependent hybrid DD-r²SCANH, which here is r²SCAN with 16.7% exact exchange at every range."], "structure": {"cell": {"a": 5.294, "c": 10.478}, "sites": [["Cu", "4a", 0, 0, 0], ["Al", "4b", 0, 0, 0.5], ["S", "8d", 0.2568, 0.25, 0.125]], "relaxed_in": "r²SCAN", "starting_structure": "a measured one from the Crystallography Open Database"}, "values": {"band_gap_by_DD-r²SCANH_in_eV": 3.47, "excess_of_the_least_direct_gap_over_the_band_gap_by_DD-r²SCANH_in_eV": 0, "electronic_permittivity_by_r²SCAN": 6.0}, "notes_on_the_results": {"notes": ["That share is the inverse of the electronic permittivity, which by perturbation theory in r²SCAN is 6.00, the mean of the principal values 5.93, 6.03 and 6.03.", "Band gap in DD-r²SCANH, with spin–orbit coupling: 3.47 eV, direct, at Γ. Without the coupling the band gap is 3.48 eV."]}, "run_times": {"this_calculation": ["r²SCAN DFPT permittivity and Born charges with their ground state (8 atoms, 5×5×5 k-mesh, 6×6×6 k-mesh for the field's response in a reduced basis): 89 s on 16 vCPUs (AMD EPYC).", "r²SCAN-based global hybrid single point with band energies (8 atoms, 75 k-points, bands at 5 k-points): 43 s on 16 vCPUs (Intel Xeon).", "r²SCAN+SOC single point with band energies (8 atoms, 36 k-points, with a search for the band edges over many further k-points): 39 s on 16 vCPUs (Intel Xeon).", "r²SCAN-based global hybrid+SOC single point (8 atoms, 75 k-points): 47 s on 16 vCPUs (AMD EPYC).", "Together these used 58 vCPU-minutes."]}}